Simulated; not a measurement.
{"material": "amorphous Al₇₀Sr₃₀ oxide", "nominal_atomic_percent": {"Al": 29.79, "O": 57.45, "Sr": 12.77}, "how_its_cells_were_made": "The learned potential PET-MAD-S 1.6 cooled 6 melts of about 101 atoms (starting temperature 3500 to 4000 K) at 76 to 89 K/ps, with its pressure corrected to DFT's, to 45% of their starting temperature, and then to 300 K in a few ps. VASP, in r²SCAN+rVV10 without spin, then relaxed each glass's atoms and volume at 0 K. Springs kept the hot anions from pairing. So fast a quench leaves more disorder than a real glass has, and the composition may really crystallise or unmix.", "cell": "Number 5 of 6. One cell's values scatter about the glass's.", "atoms_in_the_cell": {"Al": 30, "O": 57, "Sr": 12}, "structure": {"method": "A learned potential's quench, last relaxed in r²SCAN+rVV10 by our DFT code.", "cubic_cell_side_angstrom": 10.898, "positions_angstrom": {"Al": [[7.52, 5.78, 5.69], [3.06, 8.43, 5.12], [5.97, 4.7, 1.55], [3.75, 2.8, 4.83], [7.23, 6.49, 3.09], [2.57, 9.28, 10.3], [10.39, 7.84, 9.45], [0.44, 7.15, 4.28], [7.32, 0.83, 6.96], [5.23, 5.08, 9.26], [5.15, 0.19, 5.57], [5.46, 1.17, 1.48], [0.49, 4.75, 5.84], [8.97, 5.09, 8.42], [5.4, 0.15, 8.99], [10.8, 10.44, 0.46], [1.01, 9.23, 7.62], [1.43, 9.29, 2.64], [2.24, 1.12, 2.6], [5.44, 7.88, 9.7], [4.97, 5.83, 4.61], [5.73, 3.43, 6.9], [2.12, 0.62, 8.9], [2.32, 4.24, 3.24], [10.05, 1.78, 1.61], [2.79, 3.56, 7.86], [9.77, 7.78, 1.77], [7.91, 6.38, 0.08], [9.01, 3.0, 6.75], [9.73, 7.78, 6.29]], "O": [[6.45, 7.01, 4.64], [5.35, 6.63, 8.46], [3.89, 6.92, 5.47], [6.91, 10.64, 5.58], [1.95, 8.47, 6.44], [3.78, 7.95, 10.23], [8.01, 5.16, 4.08], [2.23, 2.49, 3.86], [6.72, 0.27, 2.25], [3.92, 3.07, 6.58], [5.58, 1.0, 10.6], [9.86, 9.35, 10.25], [7.76, 5.25, 9.66], [7.6, 5.41, 1.54], [1.98, 7.97, 3.73], [8.14, 7.91, 2.45], [5.94, 9.37, 8.98], [2.16, 2.35, 8.98], [1.18, 5.1, 4.22], [5.88, 4.88, 5.88], [3.54, 10.57, 9.27], [9.59, 7.01, 0.18], [10.77, 6.4, 5.84], [10.35, 3.37, 5.6], [9.46, 1.62, 3.26], [9.13, 1.16, 6.59], [9.41, 0.69, 0.4], [5.42, 5.88, 2.76], [7.43, 0.64, 8.73], [10.24, 8.61, 4.79], [3.74, 1.25, 1.77], [7.15, 2.53, 6.36], [8.42, 4.73, 6.81], [3.46, 4.67, 9.03], [10.64, 9.37, 1.95], [1.82, 10.67, 3.62], [2.27, 9.03, 1.14], [1.23, 10.75, 10.21], [4.94, 1.6, 4.56], [9.5, 3.3, 8.54], [1.16, 0.08, 7.51], [10.71, 6.71, 2.71], [10.22, 8.73, 7.7], [4.26, 9.66, 5.26], [1.58, 4.53, 7.14], [5.84, 3.57, 8.62], [8.13, 7.24, 6.56], [9.84, 3.35, 0.89], [5.98, 2.95, 1.67], [1.35, 8.33, 9.19], [2.27, 4.48, 1.53], [6.68, 7.61, 10.88], [10.32, 6.15, 8.79], [0.81, 1.16, 1.56], [5.09, 5.07, 0.12], [3.88, 4.39, 4.1], [5.31, 0.71, 7.28]], "Sr": [[9.93, 4.46, 2.99], [2.82, 6.68, 7.83], [9.84, 0.47, 8.74], [7.63, 2.71, 10.25], [0.42, 4.23, 10.18], [7.49, 9.95, 0.1], [7.2, 2.36, 3.82], [3.66, 2.99, 0.04], [3.42, 6.77, 1.39], [6.01, 8.35, 6.63], [8.35, 9.99, 3.71], [0.21, 1.03, 5.13]]}}, "density": {"method": "The volume that VASP's r²SCAN+rVV10 gave after the learned potential's quench.", "known_error": "It was 4% from the measured density (root mean square) in 45 oxide glasses and dense films.", "g_per_cm3": 3.56}, "thermal_conductivity": {"method": "Calculated by the harmonic theory of Allen and Feldman, in r²SCAN+rVV10 without spin, by our plane-wave PAW DFT code. That relaxed the cell's atoms again at its volume, to 0.003 eV/Å, and found its force constants by perturbation theory, at 500 eV and Γ. They were interpolated to 4×4×4 wavevectors, with the long-ranged forces of the Born charges. A mode's diffusivity sums its couplings to the others by the heat flux, and we gave that sum's delta function a Gaussian's standard deviation of 1.3 meV, which is four spacings of the lower half of the modes. The modes have Bose–Einstein statistics, and the structure is frozen at every temperature. Anharmonicity, the long free paths of sound waves, any electrons' heat and a film's interfaces are left out.", "known_error": "It usually reads low, and it failed its check on films. For about 55 bulk oxide glasses at room temperature, it gave a median 0.8 of the measured value, and 0.65 to 1.1 for eight in ten. About a quarter of those were measured as diffusivities, which we multiplied by our own heat capacities. For 19 oxide and nitride films the median was 0.8 too, but that range was 0.5 to 1.6, and it predicted the changes between one laboratory's films no better than assuming none. In–Zn and In–Ga–Zn oxides read 0.45 to 0.75, and no oxide of Hf or Zr could be checked. Other temperatures are nearly unchecked, and the cold values can be much lower still, as Si₃N₄'s was at 100 K.", "at_300_k_w_per_m_k": 0.935, "along_x_y_and_z_at_300_k_w_per_m_k": [0.886, 0.975, 0.943], "by_temperature_w_per_m_k": {"100 K": 0.415, "150 K": 0.611, "200 K": 0.755, "250 K": 0.859, "300 K": 0.935, "400 K": 1.03, "500 K": 1.09, "600 K": 1.12}}, "dielectric_response": {"method": "Perturbation theory in r²SCAN+rVV10 by our DFT code, on a shifted 2×2×2 mesh, with the ions' part from the harmonic modes at Γ. One soft mode can dominate that part in a cell.", "known_error": "These weren't themselves checked against measurements. In 356 oxide cells both constants were a median 2% above those of a method in VASP, whose static constant erred by about 25% against measured oxides. That one was 1.6 to 1.8 times too high for five of nine films with much La or Zr, and only 0.4 to 0.6 of the four highest measured constants, those of Nb₂O₅, SrTa₂O₆, LaLuO₃ and a bismuth borate.", "electronic_dielectric_constant": 2.84, "static_dielectric_constant": 9.33, "mean_born_charges_e": {"Al": 2.6, "O": -1.88, "Sr": 2.42}}, "run_times": ["r²SCAN+rVV10 relaxation, perturbation theory with a field and Allen–Feldman sums in our DFT code (99 atoms): 432 s on 16 vCPUs (AMD EPYC)."]}